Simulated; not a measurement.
{"formula": "Zr4GeC2", "space_group": "Cmcm", "property": "electric field gradients and quadrupole couplings", "method": {"name": "r²SCAN", "program": "dft", "known_error": "In our tests on 74 crystals, 83 quadrupole couplings of various elements lay typically 10% from the measured ones, and within 25% four times in five, though small ones can be far off."}, "notes": ["The gradients are for atoms at rest. Vzz is the tensor's principal value of largest size. A coupling is the size of eQVzz/h, for the isotope's tabulated quadrupole moment Q (Stone, IAEA, INDC(NDS)-0833, 2021). A site's number counts its element's sites in the structure's order."], "caution": "Some of these results are doubtful; see the notes after them.", "structure": {"cell": {"a": 3.461, "b": 11.269, "c": 11.752}, "sites": [["Zr", "4a", 0, 0, 0], ["Zr", "4c", 0, 0.4264, 0.25], ["Zr", "8f", 0, 0.2636, 0.6079], ["Ge", "4c", 0, 0.1084, 0.25], ["C", "8f", 0, 0.3638, 0.0612]], "relaxed_in": "r²SCAN", "starting_structure": "a calculated one from the Alexandria database"}, "values": {"sites": {"Zr1": {"Vzz_1e21_V_per_m2": 14.5, "asymmetry": 0.14, "isotope": "91Zr", "quadrupole_coupling_size_MHz": 61.7, "highest_NQR_line_MHz": 18.4}, "Zr2": {"Vzz_1e21_V_per_m2": 9.39, "asymmetry": 0.81, "isotope": "91Zr", "quadrupole_coupling_size_MHz": 40.0, "highest_NQR_line_MHz": 10.9}, "Zr3": {"Vzz_1e21_V_per_m2": -4.05, "asymmetry": 0.68, "isotope": "91Zr", "quadrupole_coupling_size_MHz": 17.2, "highest_NQR_line_MHz": 4.8}, "Ge": {"Vzz_1e21_V_per_m2": 1.81, "asymmetry": 0.32, "Vzz_axis": "along c", "isotope": "73Ge", "quadrupole_coupling_size_MHz": 8.59, "highest_NQR_line_MHz": 1.42}, "C": {"Vzz_1e21_V_per_m2": -0.56, "asymmetry": 0.22}}}, "ground_state": {"method": "r²SCAN", "program": "dft", "energy_above_hull_meV_per_atom": 40, "magnetic_order": "none"}, "notes_on_the_results": {"notes": ["By Löwdin's projections, Ge's p orbital along the axis of Vzz holds 1.12 electrons, and the two across it 1.07 each on average. These counts move charge from anions to cations, so they compare only between sites with like neighbours, and to about 0.03 electron. In our tests an imbalance of under 0.2 electron followed the gradient poorly.", "At Zr1, Zr2, Zr3 and C, a coarser mesh of k-points may change the gradient by up to a quarter, or by 0.04 × 10²¹ V/m² where it is small.", "Where the asymmetry is near 1, Vzz's sign and axis say little."]}, "run_times": {"this_property": ["r²SCAN single point with electric field gradients, 2 runs (14 atoms): 11 s (450 k-points) and 13 s (864 k-points) on 16 vCPUs (AMD EPYC).", "r²SCAN single point (14 atoms, 450 k-points): 17 s on 16 vCPUs (AMD EPYC).", "Together these used 11 vCPU-minutes."]}}